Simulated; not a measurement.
{"formula": "Cs2KCeBr6", "space_group": "Fm-3m", "property": "effective masses", "method": {"name": "r²SCAN+U without spin–orbit coupling or phonons, as the bare bands' conductivity masses, averaged over each edge's carriers at 300 K", "program": "The DFT code and BoltzTraP2 26.3.1"}, "notes": ["The distance to the next band is the least at one k-point, among the states within 0.1 eV of the edge.", "A density-of-states mass is that of one band with both spins which would hold as many carriers.", "The moments are held in their order, which a real crystal may have lost at 300 K. Another order, even of nearly the same energy, can halve or double a heavy mass.", "Values are capped at 50 mₑ. A heavier mass is only rough, and the interpolation's noise can make it far too light.", "These masses can depend strongly on the U, and with the same U two codes differed by a quarter in one of our tests. Real carriers in such a crystal may hop as small polarons, which are left out.", "The remaining notes are on the crystal's structure and ground state.", "In our tests on UO₂, CeO₂ and CeF₃, the gap in r²SCAN+U was about 1 to 3 eV too narrow (against the measured gaps in Chen and Kaltsoyannis, J. Phys. Chem. C 126, 11426, 2022; Lukens et al., Chemical Science, 2023; and Itoh et al., Journal of Luminescence, 2009).", "r²SCAN+U can choose the wrong magnetic order, or give one to a crystal that really has none."], "caution": "Some of these results are doubtful; see the notes after them.", "structure": {"cell": {"a": 12.003}, "sites": [["Cs", "8c", 0.25, 0.25, 0.25], ["K", "4a", 0, 0, 0], ["Ce", "4b", 0.5, 0.5, 0.5], ["Br", "24e", 0.2591, 0, 0]], "relaxed_in": "r²SCAN+U (U = 1 eV on Ce)", "starting_structure": "a calculated one from the Materials Project"}, "values": {"electron_mass_mₑ": "over 50", "electron_density_of_states_mass_mₑ": 21, "effective_density_of_conduction_states_at_300_K_per_cm3": 2.3e+21, "conduction_bottom_at": "L", "distance_to_the_next_conduction_band_of_its_spin_eV": 0.0, "distance_to_the_conduction_bottom_of_the_other_spin_eV": 0.86, "hole_mass_mₑ": "over 50", "hole_density_of_states_mass_mₑ": 20, "effective_density_of_valence_states_at_300_K_per_cm3": 2.3e+21, "valence_top_at": "W", "distance_to_the_next_valence_band_of_its_spin_eV": 1.61, "distance_to_the_valence_top_of_the_other_spin_eV": 1.62}, "ground_state": {"method": "r²SCAN+U", "program": "dft", "energy_above_hull_meV_per_atom": 27, "magnetic_order": "ferromagnetic", "kind_of_order_is_decided_in_this_method": false}, "notes_on_the_results": {"notes": ["Electrons, whose edge lies at L: 110 mₑ in all directions. Their density-of-states mass, that of one band with both spins which would hold as many carriers as all their valleys do, is 20.5 mₑ. At the edge's own wavevector, the next band of its spin lies 0.04 eV higher. Among the states within 0.1 eV of the edge, that vertical distance falls to zero. The other spin's edge lies about 0.86 eV higher.", "The valence band comes within 0.02 eV of its top at L too.", "Holes, whose edge lies at W: over 100000 mₑ in all directions. Their band comes within 0.02 eV of that edge at L, where the gap counts as direct. Their density-of-states mass, that of one band with both spins which would hold as many carriers as all their valleys do, is 20.1 mₑ. At the edge's own wavevector, the next band of its spin lies 1.79 eV lower. Among the states within 0.1 eV of the edge, that vertical distance falls to about 1.61 eV. The other spin's edge lies about 1.62 eV lower.", "HSE06 puts the conduction bottom at Γ, so the electrons' masses may differ from these.", "HSE06 puts the valence top at Γ, so the holes' masses may differ from these.", "The gap of these bands, 2.14 eV, is well under HSE06's, 4.72, so their edges may be other states than the real ones, or have other shapes.", "The conduction band may be cerium's 4f, which r²SCAN misplaces.", "The interpolation failed our checks on a uniform k-mesh of 125 points, so these masses are from one of 343, with any finer points near the band edges.", "The remaining notes are on the crystal's structure and ground state.", "The magnetic order is undecided, since the lowest states are too close to rank with confidence. The spins lie 8.5 Å or more apart and hardly couple, so they would be paramagnetic at all but the lowest temperatures."], "on_the_method": {"known_error": "We have no test on magnets or on bands as narrow as its electrons' and holes', whose masses depend strongly on the functional and the U, and whose real carriers often hop as small polarons."}}, "run_times": {"this_property": ["r²SCAN+U single point with band energies, 2 runs (10 atoms, 128 k-points, spin-polarised): 56 s (bands at 1 k-point) and 61 s (bands at 10 k-points) on 4 vCPUs (Intel Xeon).", "r²SCAN+U single point with band energies, 7 runs (10 atoms, 128 k-points, spin-polarised): from 9 s (bands at 22 k-points) to 1.9 min (bands at 320 k-points) on 16 vCPUs, summing to 5.5 min.", "BoltzTraP2, band interpolation and Boltzmann transport, 2 runs (10 atoms, 4 bands): 3 s (12 irreducible k-points) and 3 s (22 irreducible k-points) on 4 vCPUs (AMD EPYC).", "Together these used 97 vCPU-minutes."]}}